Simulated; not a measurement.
{"formula": "V4Mo2Ru3", "space_group": "P-3m1", "property": "orbital make-up of the electronic states", "method": {"name": "r²SCAN, with Löwdin's projections of the states", "program": "our DFT code", "known_error": "In our tests on 61 crystals, our DFT code and VASP agreed within 0.05 eV on a centre and 1 point on a share nine times in ten, but another choice of orbitals often changes a share by 10 to 60% of itself, and typically moves a centre by 0.1 eV, or by 0.3 for an early metal's d and 0.7 for a metal's p."}, "notes": ["Our DFT code projects the states on free atoms' orbitals, made orthogonal by Löwdin's method, and our own script averages over energy, so counts and shares are approximate.", "A shell's centre is the mean energy of the middle 80% of its filled states, over all its element's atoms, and its marks are the means around their 10% and 90% points. Its count includes its share of the bonds, so a formally empty shell has one too.", "Energies are from the Fermi level, and states are counted down to −12 eV, or −17 for V 3d and Mo 4d. A shell may have gaps between its marks, so its centre is a mean and needn't be a level. Weight in a distant band can pull a mark far out, and the centre too.", "Densities of states are of both spins, and are converged to about 5%, except beside narrow peaks and in dips. Those at the Fermi level are averaged over about 0.1 eV, so beside a steep edge they take in its tail.", "The rest of the states lies in shells that aren't named, such as most elements' outer s, or in no orbital, as between the atoms. Most metals' empty p shells aren't projected on, so their neighbours' counts and shares take in part of that weight."], "values": {"filled_shells": {"V 3d": {"electrons_per_atom": 3.8, "centre_eV": -2.33, "lower_mark_eV": -4.4, "upper_mark_eV": -0.6}, "Mo 4d": {"electrons_per_atom": 5.4, "centre_eV": -2.58, "lower_mark_eV": -4.7, "upper_mark_eV": -0.7}, "Ru 4d": {"electrons_per_atom": 7.2, "centre_eV": -3.24, "lower_mark_eV": -4.8, "upper_mark_eV": -1.1}}, "states_at_the_fermi_level_per_eV_per_atom": 1.0, "mean_states_per_eV_per_atom_in_ranges_from_the_fermi_level": {"−1.5 to 0 eV": 0.88, "−0.3 to 0 eV": 0.84, "0 to 0.3 eV": 0.86, "0 to 1.5 eV": 1.19}, "shares_at_the_fermi_level_percent": {"Ru 4d": 35, "V 3d": 34, "Mo 4d": 22, "the rest": 10}, "states_at_the_fermi_level_per_eV_per_atom_of_its_element": {"V 3d": 0.76, "Mo 4d": 1.0, "Ru 4d": 1.05}}, "structure": {"cell": {"a": 4.273, "c": 7.857}, "sites": [["V", "2c", 0, 0, 0.3389], ["V", "2d", "1/3", "2/3", 0.1124], ["Mo", "2d", "1/3", "2/3", 0.7772], ["Ru", "1a", 0, 0, 0], ["Ru", "2d", "1/3", "2/3", 0.4245]], "relaxed_in": "r²SCAN", "starting_structure": "a calculated one from the Alexandria database"}, "ground_state": {"method": "r²SCAN", "program": "our DFT code", "energy_above_hull_meV_per_atom": 83, "magnetic_order": "none"}, "notes_on_the_results": {"notes": ["Within 1.5 eV of the Fermi level the density of states, per eV and atom and averaged over about 0.1 eV, is highest (1.80) at +1.15 eV. Within 1.5 eV of the Fermi level it is lowest (0.56) at −0.35 eV."]}, "run_times": {"this_property": ["Our DFT code, r²SCAN single point with density of states (9 atoms, 500 k-points, 2,916-point k-mesh for the density of states): 28 s on 16 vCPUs (Intel Xeon)."]}}